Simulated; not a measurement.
{"formula": "TiNi", "space_group": "Cmcm", "property": "relaxed structure and formation energy", "method": {"name": "r²SCAN", "program": "dft", "known_error": "On alloys and other crystals with few anions or none in our tests, it missed measured formation enthalpies by 0.05 eV per atom and volumes by 1.5% on average."}, "notes": ["A learned potential took the relaxation's first steps, and DFT finished it. No distortion of lower symmetry was looked for, except any that an order of spins or orbitals brings, so the crystal may be unstable against one.", "The hull is built from a list of measured and predicted phases of these elements, in the same method. Most of those were relaxed by a learned potential and then loosely by DFT, which in a few left the potential's cell as it was.", "In our tests the cohesive energies of 22 transition metals missed by 0.4 eV per atom on average, and a compound carries its elements' errors in proportion.", "The states at the Fermi level are averaged over about 0.1 eV.", "The formation energy is relative to ω-Ti (lower in r²SCAN than its usual form) and ferromagnetic fcc Ni.", "The relaxed crystal is itself among the listed phases, one from the Materials Project."], "values": {"formation_energy_eV_per_atom": -0.4, "energy_above_hull_meV_per_atom": 0, "cohesive_energy_eV_per_atom": 5.07, "band_gap_eV": 0.0, "states_at_fermi_level_per_eV_per_atom": 0.38, "unenhanced_sommerfeld_coefficient_mJ_per_K2_per_mol_of_atoms": 0.91, "density_g_per_cm3": 6.54, "volume_Å3_per_atom": 13.52, "magnetic_order": "none", "dimensions_of_bonding": 3, "is_polar": false, "nearest_neighbours_Å": {"Ti–Ni": 2.52}, "neighbours": {"Ti": "7 Ni (4 at 2.52, 1 at 2.55 and 2 at 2.58 Å) and 6 Ti (2 at 2.90 and 4 at 3.18 Å)", "Ni": "7 Ti (4 at 2.52, 1 at 2.55 and 2 at 2.58 Å) and 4 Ni (2 at 2.55 and 2 at 2.90 Å)"}, "lowest_mixture_of_other_formulas": [{"formula": "Ti7Ni6", "space_group": "R-3m", "share_of_atoms": 0.696, "formation_energy_eV_per_atom": -0.349, "structure_is_from": "OQMD"}, {"formula": "Ti7Ni10", "space_group": "Cmce", "share_of_atoms": 0.304, "formation_energy_eV_per_atom": -0.412, "structure_is_by_analogy": true}], "energy_above_that_mixture_meV_per_atom": -32}, "measured": ["The calculation began from the structure of COD 9010010 (Sitepu et al., Applied Physics A, 2002, doi:10.1007/s003390201840).", "Measured on NiTi (phase not stated): band gap 0 eV (metallic, no gap).", "Measured on NiTi (austenite, Pm-3m): band gap 0 eV (metallic, no gap).", "Measured on NiTi (phase not stated): density 6.5 g/cm³ (296 K, Nitinol 55, 55 wt% Ni).", "Measured on NiTi (high-temperature phase, Pm-3m): density 6.45 g/cm³ (Nitinol, near-equiatomic).", "Measured on NiTi (phase not stated): density 6.45 g/cm³ (near-equiatomic alloy).", "Measured on NiTi (CsCl type, Pm-3m): formation enthalpy -15.9 kcal/mol (298 K).", "Measured on NiTi (phase not stated): formation enthalpy -66.53 kJ/mol (298 K).", "Measured on TiNi (B2, Pm-3m): formation enthalpy -68 kJ/mol.", "Measured on TiNi (P21/m): volume 13.69 Å³/atom (diffraction).", "Measured on TiNi (P21/m): volume 13.70 Å³/atom (diffraction).", "Measured on TiNi (P21/m): volume 13.73 Å³/atom (diffraction)."], "structure": {"cell": {"a": 2.903, "b": 9.371, "c": 3.976}, "sites": [["Ti", "4c", 0, 0.1422, 0.25], ["Ni", "4c", 0, 0.4147, 0.25]], "relaxed_in": "r²SCAN", "before_relaxation": {"source": "a measured one from the Crystallography Open Database", "space_group": "P2_1/m", "cell": {"a": 2.884, "b": 4.106, "c": 4.667, "beta": 97.94}, "sites": [["Ti", "2e", 0.0887, 0.25, 0.2816], ["Ni", "2e", 0.4613, 0.25, 0.8252]]}}, "notes_on_the_results": {"notes": ["The crystal's relaxation began in space group P2_1/m with 4 atoms in the primitive cell, and ended within 0.03 Å of the higher symmetry of space group Cmcm.", "Another structure of this formula, one from the Materials Project in space group P2_1/m, is level with the crystal, and has nearly the same volume.", "No lower state came from starting with parallel or opposed spins."]}, "run_times": {"relaxation_and_ground_state": ["r²SCAN single point, 10 runs: from 4 s (4 atoms, 576 k-points, light settings) to 38 s (4 atoms, 576 k-points, spin-polarised, light settings) on 4 vCPUs (AMD EPYC), summing to 3.9 min.", "r²SCAN relaxation, 3 runs (4 atoms): from 33 s (728 k-points, 11 steps) to 2.5 min (3,864 k-points, 12 steps) on 16 vCPUs, summing to 4.0 min.", "r²SCAN single point with band energies (4 atoms, 756 k-points, bands at 1,086 k-points): 11 s on 16 vCPUs (AMD EPYC).", "Together these used 82 vCPU-minutes."]}}